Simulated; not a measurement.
{"formula": "MnPtGa", "space_group": "P6_3/mmc", "property": "relaxed structure and ground state", "method": {"name": "MS2", "program": "VASP 6.6.1", "in_general": "The crystal is relaxed with density functional theory in VASP, a plane-wave PAW code, using MS2, a meta-GGA functional, with spin. DFT starts from a learned potential's guess (PET-MAD or PET-OMat) where that lies near the starting structure, and from the starting structure too where the guess goes far. A few collinear magnetic orders are tried wherever a moment survives, and the relaxation keeps the starting symmetry unless such an order lowers it. All this is at 0 K, for perfectly ordered crystals, without zero-point energy, spin–orbit coupling, a Hubbard U or long-range dispersion forces. VASP gives the energies, forces and stresses, and our own optimiser moves the atoms and the cell, with the stress corrected for the finite cutoff. In our tests, runs on one structure settled in states up to 0.17 eV per atom apart, and volumes were up to 8% too small.", "caveats": ["In our tests on magnetic metals, MS2's runs in VASP on one structure settled in states up to 0.17 eV per atom apart."]}, "values": {"volume_Å3_per_atom": 14.66, "density_g_per_cm3": 12.07, "formation_energy_eV_per_atom": -0.559, "band_gap_eV": 0.0, "magnetic_order": "antiferromagnetic", "net_spin_moment_μB_per_formula_unit": 0.0, "largest_atomic_spin_moment_μB": 3.82}, "structure": {"cell": {"a": 4.306, "c": 5.479}, "sites": [["Mn", "2a", 0, 0, 0], ["Pt", "2c", "1/3", "2/3", 0.25], ["Ga", "2d", "1/3", "2/3", 0.75]], "relaxed_in": "MS2", "starting_structure": "a measured one from the Crystallography Open Database", "before_relaxation": {"space_group": "P6_3/mmc", "cell": {"a": 4.328, "c": 5.576}, "sites": [["Mn", "2a", 0, 0, 0], ["Pt", "2c", "1/3", "2/3", 0.25], ["Ga", "2d", "1/3", "2/3", 0.75]]}}, "measured": ["Measured at an unlisted temperature: a = 4.328 Å and c = 5.576 Å (Journal of the Less-Common Metals 99, 125, 1984; COD 1523336). The relaxed volume is 2.7% smaller."], "notes_on_the_results": {"notes": ["Relaxed MnPtGa: space group P6_3/mmc, 6 atoms in the primitive cell, 14.66 Å³ per atom, 12.07 g/cm³", "Neighbours: Mn has 2 Mn at 2.74 Å, 6 Pt at 2.84 Å and 6 Ga at 2.84 Å. Pt has 5 Ga (3 at 2.49 and 2 at 2.74 Å) and 6 Mn at 2.84 Å. Ga has 5 Pt (3 at 2.49 and 2 at 2.74 Å) and 6 Mn at 2.84 Å. The shortest Pt–Pt distance is 3.70 Å and Ga–Ga 3.70 Å.", "Formation energy: −0.559 eV per atom, from antiferromagnetic distorted δ-Mn (space group I4/mmm, not its usual form), fcc Pt (space group Fm-3m) and α-Ga (space group Cmce).", "Magnetism: antiferromagnetic, with no net moment. Spins are opposed in all of the Mn–Mn pairs at 2.74 Å. The spins form alternating (001) layers, 2.7 Å apart. The moments within atomic spheres, whose radii are about 0.4 of each atom's shortest bond and so grow with it, are Mn ±3.82 μB.", "This is the lowest state found from six collinear starts. On the structure relaxed from parallel spins, rougher runs with fewer k-points give the states these energies in meV per Mn, by the share of Mn–Mn pairs that are opposed: this order (all at 2.76 Å and none at 4.30 Å), −16.8; half at 2.76 Å and none at 4.30 Å, −8.4; parallel, 0; none at 2.76 Å and 2/3 at 4.30 Å, +54. With each relaxed and with the full k-points, this state lies 20 meV per Mn below parallel spins. The list leaves out further states, from +58 up.", "Band gap (MS2): none, so it is a metal. The density of states at the Fermi level, averaged over about 0.1 eV, is 0.39 per eV per atom."]}, "run_times": {"this_calculation": ["VASP, MS2 single point, 4 runs (spin-polarised, light settings): from 4.0 min (6 atoms, 100 k-points) to 10 min (12 atoms, 192 k-points) on 4 vCPUs, summing to 25 min.", "VASP, MS2 single point, 6 runs (spin-polarised): from 6.2 min (6 atoms, 567 k-points) to 18 min (12 atoms, 192 k-points, light settings) on 16 vCPUs, summing to 77 min.", "The learned potential PET-OMat, finite-difference Hessian to precondition DFT's relaxation, 5 runs: from 8 s to 11 s (both of those: 12 atoms) on 4 vCPUs (AMD EPYC), summing to 48 s.", "VASP, MS2 relaxation, 4 runs (spin-polarised): from 12 min (6 atoms, 567 k-points, 3 steps) to 38 min (6 atoms, 294 k-points, 4 steps) on 16 vCPUs, summing to 97 min.", "VASP, MS2 relaxation (12 atoms, 280 k-points, spin-polarised, 3 steps): 32 min on 32 vCPUs (AMD EPYC).", "VASP, MS2 single point with band energies (6 atoms, 567 k-points, bands at 162 k-points, spin-polarised): 10 min on 16 vCPUs (AMD EPYC).", "Together these used 68 vCPU-hours."]}}